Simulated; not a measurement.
{"formula": "SrPd3Hf4O12", "space_group": "Im-3", "property": "refractive index and optical absorption", "method": {"name": "r²SCAN by independent particles, moved to HSE06's gap, without excitons, local fields, phonons or spin–orbit coupling", "program": "dft", "known_error": "In our tests on 54 crystals with direct gaps over 1.2 eV, it missed the refractive index measured below the gap by 3% on average, while Abbe numbers were about a quarter too high, and absorption near the edge was often only half the measured."}, "notes": ["If this gap lies between the filled and the empty d levels of Pd, excitations within that shell can absorb light far below it.", "The onsets share the error of HSE06's gap. We have no test on such crystals, and in our tests on nine compounds of Pd, Pt or Ir without moments, none an oxide, fluoride or chloride, HSE06 missed the measured gap by 0.3 eV on average, either way.", "The remaining notes are on the crystal's structure and ground state.", "In our tests on compounds of Rh, Ir, Pd, Pt or Au with oxygen or a halogen, the gap in r²SCAN was typically 30 to 50% narrower than HSE06's, which may itself be too wide."], "caution": "Some of these results are doubtful; see the notes after them.", "values": {"refractive_index_at_long_wavelengths": 2.24, "electronic_permittivity": 5.02, "refractive_index_at_589_nm": 2.32, "abbe_number": 17, "onset_of_direct_absorption_at_1_per_μm_eV": 3.06, "onset_above_band_gap_eV": 0.08, "onset_of_direct_absorption_at_10_per_μm_eV": 3.45, "direct_absorption_at_589_nm_per_μm": 0, "efficiency_of_an_ideal_solar_cell_0.5_μm_thick_by_direct_absorption_percent": 3.9}, "structure": {"cell": {"a": 7.849}, "sites": [["Sr", "2a", 0, 0, 0], ["Pd", "6b", 0, 0.5, 0.5], ["Hf", "8c", 0.25, 0.25, 0.25], ["O", "24g", 0, 0.1715, 0.3007]], "relaxed_in": "r²SCAN", "starting_structure": "a calculated one from the Alexandria database"}, "ground_state": {"method": "r²SCAN", "program": "dft", "energy_above_hull_meV_per_atom": 83, "magnetic_order": "none"}, "notes_on_the_results": {"notes": ["Every transition is moved up by 1.50 eV, which makes the least direct gap 2.99 eV, as in HSE06. That is also its band gap, to within 0.02 eV.", "The transition across r²SCAN's least direct gap, at Γ, is forbidden or nearly so: its Kane energy 2|p|²/m is under 0.01 eV. The first transition at that point whose mean Kane energy is 1 eV or more lies 1.74 eV higher.", "Up to 10 eV, the mean ε₂, smoothed by 0.1 eV, has peaks of 1.5 at 3.6 eV, 2.3 at 4.2 eV, 6.3 at 5.9 eV and 5.6 at 9.3 eV.", "Sunlight (AM1.5G) offers 1.9 mA/cm² above the band gap of 2.98 eV, of which a film 500 nm thick on a mirror, with no reflection at its front, absorbs 1.6. With only the radiative loss of a perfect absorber with that gap, a film's efficiency would be 3.9%. That is as uncertain as the absorption near the edge.", "The shift exceeds the gap that it corrects, so the strength of the absorption near the edge is uncertain."]}, "run_times": {"this_property": ["HSE06 single point with band energies (20 atoms, 4×4×4 k-mesh, bands at 1 k-point): 23 s on 16 vCPUs (AMD EPYC).", "r²SCAN single point with independent-particle optics (20 atoms, 4×4×4 k-mesh, 215 bands, k·p interpolation between the k-points): 72 s on 4 vCPUs (AMD EPYC).", "r²SCAN single point with independent-particle optics (20 atoms, 4×4×4 k-mesh, 1 k-point for the optics, 66 empty bands): 15 s on 4 vCPUs (AMD EPYC).", "Together these used 12 vCPU-minutes."]}}